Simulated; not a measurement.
{"step": "NH2NH* → NH2* + NH*", "face": "HfN(100)", "about": "Part of a network of reactions for the thermal atomic layer deposition of HfN on itself. The slab was cut from the crystal at rev-vdW-DF2's lattice (a = 4.529 Å), and is 6.9 Å thick, with its lowest 50% of atoms held and Hf and N outermost. In rev-vdW-DF2 it had the lowest surface energy of 6 endings with the film's own formula, of 6 low-index faces that aren't polar, each in its smallest cell. In rev-vdW-DF2's tests of this slab with Cl, CO and an adatom, a finer k-mesh than the energies' moved an energy of adsorption by up to 0.02 eV (1.1%), a wider cell (where the site was the same) by 0.01 eV (0.6%), and more held layers by 0.07 eV (3.0%), where the percentages are of those energies' mean size. Its low work function can bring the program's warning of density in the vacuum, but 7.5 Å more vacuum moved the energies of NH₃, NH₂ and Br by at most 0.001 eV (0.1% of their binding). Vibrations are taken on a rigid slab, so by the reduced mass the stretch of a bond to one of its N, other than H's, can be a quarter or more too low.", "method": "Plane-wave PAW DFT in our DFT code. rev-vdW-DF2 made the structures and vibrations, from starts that learned potentials proposed, and r²SCAN+rVV10, optB88-vdW and RPBE are single points on those structures. optB88-vdW is close kin to rev-vdW-DF2, so their agreement shows little, and RPBE has no dispersion, so it binds large fragments too weakly. A star marks what is adsorbed. Each fragment is alone in its cell on a clean face, where a film that grows is crowded and rough. Energies are electronic, with no zero-point energy unless they say so. The slab is Hf40N40, with its lowest 40 atoms held, in a cell of 1.03 nm² by 22.5 Å, with a dipole correction. Its k-mesh is 2×2 shifted for structures and 3×3 for energies, which are extrapolated from a Gaussian smearing of 0.2 eV. Each energy had a search for lower electronic states. rev-vdW-DF2's also tested for a magnet, and the other methods have spin only where it found one. Wavenumbers are with the slab held still, so by the reduced mass the stretch of a bond to one of its atoms is too low, by up to about half where that atom is much the lighter. Reactants and products are each at their lowest found, and apart, from runs that aren't among those timed here. Atoms count as bonded within 1.22 times the sum of their covalent radii plus 0.1 Å, and hollows of different stacking aren't told apart.", "search": "The learned potential PET-MAD began 18 scans and 40 guesses with the bonds half made, and refined the lowest, which it also tried at 24 other places. Another learned potential climbed from 32 copies of the lowest tops. DFT tried 1 of the lowest paths, and a lower one may exist. Moves between sites and conformers are taken to be faster than the step. One calculator jumped between all these structures, which is the likely cause of any warning on its trajectory's energy.", "known_errors": ["Against 15 barriers of small molecules on Ru, Rh, Ir and NiAl, derived from measurements (three are those of functionals that match molecular beams, one of them RPBE), the mean absolute error was 0.41 eV (46% of the mean size) in rev-vdW-DF2, 0.50 (55%) in r²SCAN+rVV10, 0.35 (39%) in optB88-vdW and 0.16 (18%) in RPBE. On average rev-vdW-DF2 put the 7 from the gas 0.56 eV (77%) too low, the 5 splittings on the surface 0.29 eV (31%) too low and the 3 recombinations 0.28 eV (22%) too high. In rev-vdW-DF2, 29 differences between them of over 0.2 eV (0.87 on average) were 58% off, and 86% had the right sign. So rev-vdW-DF2 missed our pass mark (0.2 eV and 25%, with differences under 50% off and 85% right in sign). RPBE met it. Trends between faces are barely tested. No measured case had a halogen, a precursor or a large ligand, or was on Mo or a silicide.", "A random 162 steps were searched again on PET-MAD alone, about three times as hard and from another seed. In rev-vdW-DF2 its top was over 0.1 eV lower (about 14% of a typical barrier) in 24, and that much higher in 11. Only 10 of the lower ones were converged saddles that lead to the products, and those were at most 0.5 eV lower.", "As a test of the program alone, VASP made r²SCAN+rVV10 single points on the same structures for 1099 steps of smaller fragments without spin. Its barriers differed from our DFT code's by a mean 0.004 eV (0.6% of their mean size), and by at most 0.03."], "outcome": "The top is a saddle that was converged on DFT's forces, with a negative curvature along its mode. DFT relaxations from its two sides gave the structures before and after it. Those could stop at 0.05 eV/Å, so either may be a shelf and no true minimum.", "top_above_the_reactants_eV": {"rev-vdW-DF2": 0.67, "r²SCAN+rVV10": 0.71, "optB88-vdW": 0.59, "RPBE": 0.64, "range": "0.12 eV, 18% of their mean size (0.12 eV without RPBE)"}, "reaction_energy_eV": {"rev-vdW-DF2": -1.36, "r²SCAN+rVV10": -1.69, "optB88-vdW": -1.54, "RPBE": -1.55, "range": "0.33 eV, 21% of their mean size (0.33 eV without RPBE)", "signs": "agree"}, "rates": {"about": "By transition-state theory, at kT/h over the highest in free energy of the top and the two sides, with no tunnelling, diffusion or count of equivalent paths. Where two fragments meet, a constant is per site, and is to be multiplied by both coverages. The adsorbate's atoms vibrate harmonically on a rigid slab, with imaginary modes and those under 50 cm⁻¹ raised to that, which understates the entropy of what is loosely bound.", "°C": [200, 300, 400], "forward": {"rev-vdW-DF2_zero_point_change_to_the_top_eV": -0.11, "rev-vdW-DF2_prefactor_over_the_top_at_300_°C_per_s": "1.3e+13", "log10_rate_constant_per_s": {"rev-vdW-DF2": [7.0, 8.2, 9.0], "r²SCAN+rVV10": [6.6, 7.8, 8.7], "optB88-vdW": [7.9, 8.9, 9.6], "RPBE": [7.4, 8.5, 9.3], "range": [1.3, 1.1, 0.9], "range_without_RPBE": [1.3, 1.1, 0.9]}}, "backward": {"rev-vdW-DF2_zero_point_change_to_the_top_eV": -0.03, "rev-vdW-DF2_prefactor_over_the_top_at_300_°C_per_s": "1.1e+13", "log10_rate_constant_per_s": {"rev-vdW-DF2": [-8.3, -4.6, -1.9], "r²SCAN+rVV10": [-12.3, -7.9, -4.7], "optB88-vdW": [-9.4, -5.5, -2.7], "RPBE": [-10.0, -5.9, -3.1], "range": [4.0, 3.3, 2.8], "range_without_RPBE": [4.0, 3.3, 2.8]}}}, "in_rev-vdW-DF2": {"apart": {"NH2NH*": "N to 1 Hf (×2)", "NH2*": "N to 2 Hf", "NH*": "N to 1 Hf"}, "along_the_path": {"before": {"eV_against_the_top_on_the_structures_mesh": -0.67, "parting_N1–N3_Å": 1.45, "bonded": "N to 1 Hf (×2)"}, "top": {"eV_against_the_top_on_the_structures_mesh": 0.0, "parting_N1–N3_Å": 1.89, "bonded": "N to 1 Hf (×2)"}, "after": {"eV_against_the_top_on_the_structures_mesh": -2.0, "parting_N1–N3_Å": 3.3, "bonded": "N to 1 Hf (×2)"}}, "at_the_top": {"bonds_to_the_slab_Å": {"N1–Hf(s)": [2.02], "N3–Hf(s)": [2.29]}, "own_bonds_Å": {"N1–H2": 1.02, "N3–H4": 1.03, "N3–H5": 1.03}, "bader_charge_e": -0.94, "bader_charges_e": {"N1": -1.02, "H2": 0.34, "N3": -0.93, "H4": 0.34, "H5": 0.34}, "work_function_eV": {"clean": 2.87, "with_it": 2.77}, "d_band_centre_of_the_bonded_atoms_when_clean_eV": 1.44, "largest_move_of_a_slab_atom_Å": 0.32, "wavenumbers_cm-1": "599i 128 157 170 204 355 466 540 763 814 911 1483 3329 3433 3468", "structure_Å": "N1 0.00 0.00 2.14; H2 -0.07 0.17 3.14; N3 0.60 -1.79 2.16; H4 1.44 -1.68 2.75; H5 -0.13 -2.21 2.75; Hf(s) -0.15 0.48 0.18; Hf(s) 0.86 -2.55 0.01"}}, "run_times": ["a search for a fragment's poses with the learned potential PET-MAD (85 atoms): 356 s on 16 vCPUs (Intel Xeon).", "a search for a step's saddles with the learned potential PET-MAD (85 atoms): 1,107 s on 16 vCPUs (AMD EPYC).", "rev-vdW-DF2 search for a saddle and its ends in our DFT code, with the learned potential PET-MAD choosing the steps (85 atoms): 512 s on 16 vCPUs (AMD EPYC).", "rev-vdW-DF2 relaxation of a slab in our DFT code (80 atoms): 41 s on 16 vCPUs (AMD EPYC).", "rev-vdW-DF2 single point on a slab in our DFT code, with a search for lower electronic states, 3 runs (80 to 85 atoms): 29 to 950 s each on 16 vCPUs (AMD EPYC, Intel Xeon).", "r²SCAN+rVV10 single point on a slab in our DFT code, with a search for lower electronic states, 2 runs (80 to 85 atoms): 239 to 399 s each on 16 vCPUs (AMD EPYC, Intel Xeon).", "optB88-vdW single point on a slab in our DFT code, with a search for lower electronic states, 2 runs (80 to 85 atoms): 135 to 164 s each on 16 vCPUs (Intel Xeon).", "RPBE single point on a slab in our DFT code, with a search for lower electronic states, 2 runs (80 to 85 atoms): 51 to 126 s each on 16 vCPUs (AMD EPYC, Intel Xeon).", "searches for saddles and their ends with a learned potential, and not DFT (85 atoms): 18 s on one shared H100.", "rev-vdW-DF2 force constants of an adsorbate by finite differences in our DFT code (85 atoms): 480 s on 16 vCPUs (AMD EPYC)."]}